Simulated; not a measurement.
{"formula": "BaCu3Rh4O12", "space_group": "Im-3", "property": "magnetic ground state among collinear orders", "method": {"name": "r²SCAN", "program": "dft", "known_error": "On oxides and halides that come out as metals without a U in our tests, it told rightly whether a magnet has a net moment or is an antiferromagnet in 25 of 44, and gave moments to 32 of 38 that have no magnetic order. Its competing phases and elements may have used any of our builds. Put on one zero, their energies agreed within 0.13 meV per atom in nine of ten, but about one magnetic run in fifty ended in another state."}, "notes": ["The moments are spins alone, and a site's is that within a sphere whose radius is about 0.4 of its atom's shortest bond.", "r²SCAN binds monovalent Cu in oxides too weakly against divalent Cu and the metal, by about 0.1 eV for each Cu atom in our test against measurement. So it makes Cu₂O unstable against CuO and Cu, though the real one is stable.", "Without a U, r²SCAN can turn an insulating oxide or halide with moments into a metal.", "r²SCAN can give a metal moments that are too large, or that the real one lacks, and can choose the wrong order."], "caution": "Some of these results are doubtful; see the notes after them.", "structure": {"cell": {"a": 7.461}, "sites": [["Ba", "2a", 0, 0, 0], ["Cu", "6b", 0, 0.5, 0.5], ["Rh", "8c", 0.25, 0.25, 0.25], ["O", "24g", 0, 0.1744, 0.3218]], "relaxed_in": "r²SCAN", "starting_structure": "a calculated one from the Alexandria database"}, "values": {"magnetic_order": "ferromagnetic", "kind_of_order_is_decided_in_this_method": true, "net_moment_μB_per_formula_unit": 1.0, "magnetisation_T": 0.056, "site_moments_μB": {"Rh": 0.12, "O": 0.04}, "spin_polarisation_at_fermi_level_percent": -74, "list_of_orders": [{"order": "parallel spins", "energy_meV_per_magnetic_atom": 0}, {"order": "no moments", "energy_meV_per_magnetic_atom": 5.1}]}, "ground_state": {"method": "r²SCAN", "program": "dft", "energy_above_hull_meV_per_atom": 40}, "notes_on_the_results": {"notes": ["By their coarse meshes of k-points, the list's energies can be several meV off.", "The polarisation is averaged over about 0.1 eV, and is negative since it favours the minority spin.", "This is the lowest state found from seven collinear starts. The list's distances and energies, per Rh, are from rougher runs with fewer k-points, on the structure relaxed from parallel spins. With the full k-points, and relaxed only where that promised a gain, the best other state lies 5.8 meV per Rh higher.", "The majority spin has a gap of 0.12 eV, with the Fermi level within 0.05 eV of its lower edge."]}}